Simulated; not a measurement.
{"material": "PdAl", "structure_type": "B20", "space_group": "P2_13 (198)", "method": "Plane-wave PAW DFT, on a perfect, fully ordered crystal. r²SCAN, PBEsol and RPBE each relaxed it at 0 K within its space group, and searched its primitive cell for a lower electronic or magnetic state. Each keeps its own lattice. The main method is r²SCAN, whose lattice and moments any further method takes, with no such search. Spin–orbit coupling is left out unless it's named. Each film or square line is a flawless single crystal at 295 K, with the bulk's bands, and with walls that are assumed to scatter every electron diffusely. Grain boundaries, liners, surface states and confinement are left out, so the narrowest widths only show that model's limit. It's solved in the relaxation-time approximation, in which each state takes the transport time of the nearest patch of the Fermi surface in the bulk's full Boltzmann solution for scattering by phonons. A mean is over 192 evenly spread orientations, as for long grains in series.", "lab_check": "This model passed its lab check on elemental metals' films. With diffuse faces the main method differed from 16 measured rises in resistivity of thin single-crystal films, of 6 elemental metals and nearly all from one laboratory, by 39% on average (12 too low), where our limit for passing is 50%, and gave about half of the one magnet's. It differed from 12 less certain values by a factor of 1.5 on average. An earlier study of this model missed a stricter limit on more films. Lines are unchecked. No compound has a firm check.", "conventional_cell_by_method": {"r²SCAN": {"a_A": 4.8655}, "PBEsol": {"a_A": 4.8504}, "RPBE": {"a_A": 4.9404}}, "primitive_cell_in_r²SCAN": {"vectors_A": [[4.8655, 0.0, 0.0], [0.0, 4.8655, 0.0], [0.0, 0.0, 4.8655]], "fractional_sites": [["Al", 0.8446, 0.8446, 0.8446], ["Al", 0.6554, 0.1554, 0.3446], ["Al", 0.3446, 0.6554, 0.1554], ["Al", 0.1554, 0.3446, 0.6554], ["Pd", 0.1478, 0.1478, 0.1478], ["Pd", 0.3522, 0.8522, 0.6478], ["Pd", 0.6478, 0.3522, 0.8522], ["Pd", 0.8522, 0.6478, 0.3522]]}, "doubts": ["Some of these results are doubtful; see the notes after them."], "largest_difference_from_a_fuller_solution_on_the_Cartesian_axes_at_5_to_20_nm_percent": {"r²SCAN": 0.4, "PBEsol": 0.4, "RPBE": 0.5, "r²SCAN with spin–orbit coupling": 0.6}, "widths_nm": [2, 3, 4, 5, 7, 10, 15, 20, 30, 50], "mean_resistivity_uohm_cm": {"r²SCAN": {"bulk": 13.1, "film": [51.5, 40.3, 34.2, 30.4, 25.8, 22.2, 19.2, 17.6, 16.0, 14.8], "line": [102.0, 72.8, 58.2, 49.3, 39.1, 31.3, 25.1, 22.0, 18.9, 16.4]}, "PBEsol": {"bulk": 13.4, "film": [52.8, 41.2, 35.0, 31.1, 26.4, 22.7, 19.6, 18.0, 16.4, 15.1], "line": [104.0, 74.6, 59.6, 50.5, 40.0, 32.0, 25.7, 22.5, 19.3, 16.8]}, "RPBE": {"bulk": 13.8, "film": [51.7, 40.5, 34.5, 30.8, 26.2, 22.6, 19.7, 18.2, 16.6, 15.4], "line": [100.0, 71.9, 57.7, 49.0, 39.0, 31.4, 25.4, 22.4, 19.4, 17.0]}, "r²SCAN with spin–orbit coupling": {"bulk": 13.4, "film": [52.4, 40.9, 34.8, 30.9, 26.3, 22.6, 19.5, 18.0, 16.4, 15.1], "line": [104.0, 74.1, 59.2, 50.2, 39.8, 31.8, 25.6, 22.4, 19.3, 16.8]}}, "least_and_most_of_the_orientations_tried_in_r²SCAN_uohm_cm": {"film": {"5 nm": [25.2, 34.1], "10 nm": [19.5, 24.0], "20 nm": [16.3, 18.6]}, "line": {"5 nm": [40.1, 52.9], "10 nm": [27.1, 33.0], "20 nm": [20.2, 22.9]}}, "by_top_face_in_r²SCAN_uohm_cm": {"(001), with the current along [100]": {"film": {"5 nm": 32.6, "10 nm": 23.8, "20 nm": 18.6}, "line": {"5 nm": 47.4, "10 nm": 31.5, "20 nm": 22.7}}, "(001), with the current at right angles to [100]": {"film": {"5 nm": 31.3, "10 nm": 23.3, "20 nm": 18.4}, "line": {"5 nm": 47.5, "10 nm": 31.5, "20 nm": 22.7}}, "(110), with the current along [001]": {"film": {"5 nm": 27.2, "10 nm": 21.0, "20 nm": 17.4}, "line": {"5 nm": 47.4, "10 nm": 31.4, "20 nm": 22.5}}, "(110), with the current at right angles to [001]": {"film": {"5 nm": 25.2, "10 nm": 19.5, "20 nm": 16.3}, "line": {"5 nm": 51.5, "10 nm": 32.2, "20 nm": 22.2}}, "(111), with the current along [10-1]": {"film": {"5 nm": 32.2, "10 nm": 22.8, "20 nm": 17.7}, "line": {"5 nm": 52.1, "10 nm": 32.6, "20 nm": 22.6}}, "(111), with the current at right angles to [10-1]": {"film": {"5 nm": 32.2, "10 nm": 22.8, "20 nm": 17.7}, "line": {"5 nm": 48.2, "10 nm": 30.6, "20 nm": 21.6}}}, "mean_resistivity_of_a_10_nm_line": {"range_across_methods_as_percent_of_their_mean": 2.3, "over_copper's_in_the_same_functional": {"r²SCAN": 3.85, "PBEsol": 3.99, "RPBE": 3.62, "r²SCAN with spin–orbit coupling": 3.92}}, "mean_resistivity_of_a_5_nm_line": {"range_across_methods_as_percent_of_their_mean": 3.0, "over_copper's_in_the_same_functional": {"r²SCAN": 3.4, "PBEsol": 3.52, "RPBE": 3.18, "r²SCAN with spin–orbit coupling": 3.46}}, "notes_on_the_results": {"doubts": ["Crystals of this chiral structure can have topological surface states that conduct, which this model lacks, so its narrow films and lines may be far too resistive."]}, "run_times": ["r²SCAN relaxation of the crystal, with a search for lower electronic states, in the DFT code (8 atoms): 63 s on 16 vCPUs (AMD EPYC).", "PBEsol relaxation of the crystal, with a search for lower electronic states, in the DFT code (8 atoms): 36 s on 32 vCPUs (AMD EPYC).", "RPBE relaxation of the crystal, with a search for lower electronic states, in the DFT code (8 atoms): 41 s on 32 vCPUs (AMD EPYC).", "r²SCAN phonons and phonon-limited resistivity, in the DFT code (8 atoms): 1,100 s on 32 vCPUs (Intel Xeon).", "PBEsol phonons and phonon-limited resistivity, in the DFT code (8 atoms): 606 s on 32 vCPUs (AMD EPYC).", "RPBE phonons and phonon-limited resistivity, in the DFT code (8 atoms): 720 s on 32 vCPUs (AMD EPYC).", "r²SCAN with spin–orbit coupling phonons and phonon-limited resistivity, in the DFT code (8 atoms): 6,692 s on 32 vCPUs (AMD EPYC)."]}